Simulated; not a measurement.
{"property": "how strain changes a hop's barrier", "host": "zinc-blende GaP", "formula": "GaP", "defect": "an interstitial Ca", "symbol": "Ca_i", "method": "Plane-wave PAW DFT, in a supercell of 256 sites with one k-point away from Γ, Gaussian smearing of 0.01 eV and no symmetry, at 0 K and without vibrations, dispersion or spin–orbit coupling. The starts are the lowest form and the highest saddle of the lowest path for long-range travel that a search with elastic bands had found in r²SCAN, without strain and with an older build. r²SCAN relaxed the atoms to 0.005 eV/Å without strain, and to 0.01 at each strain of the series. The saddle, to twice those forces, came from a minimum-mode search that tested its curvature and order once but not its ends, and was mostly followed by relaxations across that mode and our own Newton steps along it. HSE06 and PBEsol each moved the atoms again, without strain. Each method has its own lattice and elastic constants, and its cutoff's middle is 450 eV in r²SCAN, 390 eV in HSE06 and 390 eV in PBEsol. Each relaxed cell was searched for lower electronic states. A strained one starts from the unstrained structure and magnetic order, so another form may come lower under strain. Dipoles come from the stress less the perfect supercell's, averaged over the defect's own symmetry. Charged formation energies have Kumagai and Oba's correction, with r²SCAN's static permittivity and its slope in the strain. Their dipoles take the band edge's own slope, in place of the program's estimated offset. A barrier is a plain difference of energies.", "known_error": "This kind missed its check against measurements. The main methods missed five measured migration volumes, all small, by 93% of their mean size on average. Only one was in a host with a gap, germanium, where r²SCAN has the right sign but over twice the size. No saddle's anisotropy was checked. A migration volume can depend on the supercell's size, mostly in oxides and Ge. In r²SCAN a larger supercell changed 13 of 77 migration volumes by over 10% and 0.5 Å³, with a median of 19% among those. Ten of them were among the 32 in oxides, and two among the five in Ge.", "definitions": "Strain and stress are positive in tension. The conventional cell's a lies along x and its b in the plane of x and y, and tensors are listed as xx, yy, zz, yz, xz and xy. The elastic dipole is minus the formation energy's slope in the strain, with the atoms' chemical potentials fixed. The relaxation volume is that energy's slope in the pressure, where 1 Å³ is 6.24 meV/GPa. It's the crystal's change of volume at a fixed number of sites. An atom's listed neighbours are only its nearest, and may leave out bonds that are over about a tenth longer. A charged defect's values depend on where its electrons go, and have the Fermi level tied to the valence band's top unless they name the conduction band. Where a strain splits either edge, dipoles and slopes take its mean. The barrier is the saddle's energy over the lowest form's, which needn't lie beside it, and leaves out the defect's formation. The migration dipole is the saddle's less the mean over the lowest form's orientations, and a positive migration volume means that pressure raises the barrier. Under biaxial strain the crystal is a film on the named plane with a free face, and under uniaxial stress a bar along the named direction with free sides, both by linear elasticity. Slopes are for the printed orientation under each equivalent plane or direction. The series takes at each sign the one that lowers the energy most, as if the defect could turn, and does so for the form and the saddle separately, so it gives the easiest copy of this hop, which needn't be enough for long-range travel. The barrier's slopes hold only while a strain splits the lowest form's orientations by less than kT.", "notes": ["This charge needn't be the stable one at a given Fermi level."], "host_crystal": {"space_group": "F-43m", "a_b_c_Å": {"r²SCAN": [5.452, 5.452, 5.452], "HSE06": [5.465, 5.465, 5.465], "PBEsol": [5.438, 5.438, 5.438]}, "volume_per_atom_Å3": {"r²SCAN": 20.26, "HSE06": 20.4, "PBEsol": 20.1}, "bulk_modulus_GPa": {"r²SCAN": 88, "HSE06": 88, "PBEsol": 85}, "elastic_constants_in_r²SCAN_GPa": {"C11": 142, "C12": 61, "C44": 73}, "band_gap_eV": {"r²SCAN": 1.85, "HSE06": 2.27, "PBEsol": 1.46}, "gap_under_pressure_meV_per_GPa": {"r²SCAN": -19.1, "HSE06": -20.1, "PBEsol": -21.1}}, "lowest_form": {"charge": 2, "net_spin_μB": 0, "structure_in_r²SCAN": {"point_group_within_0.04_Å": "-43m", "in_words": "One Ca lies between the sites, with 4 Ga at 2.67 Å and 6 P at 2.78 Å. The host's other largest moves are Ga by 0.31 Å, Ga by 0.31 Å, Ga by 0.30 Å and Ga by 0.30 Å.", "nearest_atoms_Å": ["Ca 0.00 0.00 0.00", "Ga -1.54 1.54 1.54", "Ga 1.54 -1.54 1.54", "Ga -1.54 -1.54 -1.54", "Ga 1.54 1.54 -1.54", "P 0.00 0.00 -2.78", "P 0.00 -2.78 0.00", "P 2.78 0.00 0.00", "P -2.78 0.00 0.00", "P 0.00 2.78 0.00", "P 0.00 0.00 2.78"]}, "Bader_charges_and_volumes_in_r²SCAN": "Ca +1.29 e and 11.2 Å³; the perfect host's Ga +0.92 e and 14.7 Å³; the perfect host's P -0.92 e and 25.8 Å³", "elastic_dipole_eV": {"r²SCAN": [15.1, 15.1, 15.1, 0.0, 0.0, 0.0], "HSE06": [14.6, 14.6, 14.6, 0.0, 0.0, 0.0], "PBEsol": [14.0, 14.0, 14.0, 0.0, 0.0, 0.0]}, "relaxation_volume_Å3": {"r²SCAN": 27.5, "HSE06": 26.6, "PBEsol": 26.3}, "relaxation_volume_with_the_Fermi_level_at_the_conduction_band_Å3": {"r²SCAN": 21.4, "HSE06": 20.2, "PBEsol": 19.6}}, "saddle": {"charge": 2, "net_spin_μB": 0, "structure_in_r²SCAN": {"point_group_within_0.04_Å": "3m", "in_words": "One Ca lies between the sites, with 3 P at 2.51 Å and 3 Ga at 2.67 Å. The host's other largest moves are Ga by 0.40 Å, Ga by 0.40 Å and Ga by 0.40 Å.", "nearest_atoms_Å": ["Ca 0.00 0.00 0.00", "P 0.83 0.83 2.22", "P 0.83 -2.22 -0.83", "P -2.22 0.83 -0.83", "Ga -0.78 -0.78 -2.43", "Ga 2.43 -0.78 0.78", "Ga -0.78 2.43 0.78"]}, "Bader_charges_and_volumes_in_r²SCAN": "Ca +1.28 e and 12.0 Å³", "elastic_dipole_eV": {"r²SCAN": [18.4, 18.4, 18.4, 5.5, 5.5, -5.5], "HSE06": [18.0, 18.0, 18.0, 5.3, 5.3, -5.3], "PBEsol": [17.1, 17.1, 17.1, 5.1, 5.1, -5.1]}, "relaxation_volume_Å3": {"r²SCAN": 33.7, "HSE06": 32.9, "PBEsol": 32.3}, "relaxation_volume_with_the_Fermi_level_at_the_conduction_band_Å3": {"r²SCAN": 27.5, "HSE06": 26.5, "PBEsol": 25.6}}, "hop": {"largest_moves_between_its_ends": "Ca by (1.4, 1.4, -1.4) Å", "barrier_eV": {"r²SCAN": 1.57, "HSE06": 1.58, "PBEsol": 1.49}, "migration_dipole_eV": {"r²SCAN": [3.4, 3.4, 3.4, 5.5, 5.5, -5.5], "HSE06": [3.5, 3.5, 3.5, 5.3, 5.3, -5.3], "PBEsol": [3.2, 3.2, 3.2, 5.1, 5.1, -5.1]}, "migration_volume_Å3": {"r²SCAN": 6.2, "HSE06": 6.4, "PBEsol": 6.0}, "slopes_of_the_barrier": {"meV_per_%_of_biaxial_strain": {"(0 0 1), (0 1 0), (1 0 0)": {"r²SCAN": -39, "HSE06": -40, "PBEsol": -35}}, "meV_per_%_of_strain_under_uniaxial_stress": {"[1 1 0], [1 0 -1], [0 1 -1]": {"r²SCAN": 37, "HSE06": 35, "PBEsol": 35}, "[1 -1 0], [0 1 1], [1 0 1]": {"r²SCAN": -75, "HSE06": -74, "PBEsol": -69}}}, "classical_rates_with_an_assumed_prefactor_of_1e13_per_s": {"at_400_°C": {"log10_of_hops_per_s": {"r²SCAN": 1.3, "HSE06": 1.2, "PBEsol": 1.8}, "factor_at_1_GPa_of_pressure": {"r²SCAN": 0.51, "HSE06": 0.5, "PBEsol": 0.52}, "range_of_the_methods_in_decades": 0.7}}}, "agreement_of_the_methods": "Each of the defect's volumes and slopes has 3 methods. Of the 8 that aren't close to zero, they agree on every sign, and their range is a median 6% of the largest size.", "series_in_r²SCAN": {"hydrostatic_pressure": {"volume_change_%": [-1.5, 0.0, 1.5], "pressure_GPa": [1.36, 0.0, -1.27], "lowest_form": {"mean_distance_from_Ca_to_its_4_nearest_Ga_Å": [2.653, 2.666, 2.678]}, "saddle": {"mean_distance_from_Ca_to_its_3_nearest_P_Å": [2.503, 2.513, 2.524]}, "barrier_eV": [1.619, 1.568, 1.517]}, "biaxial_strain_on_(0 0 1)_unless_another_is_named": {"strain_%": [-2.0, -1.0, 0.0, 1.0, 2.0], "stress_GPa": [-3.24, -1.57, 0.0, 1.46, 2.83], "volume_change_per_unit_strain": 1.15, "lowest_form": {"mean_distance_from_Ca_to_its_4_nearest_Ga_Å": [2.647, 2.656, 2.666, 2.676, 2.685]}, "saddle": {"mean_distance_from_Ca_to_its_3_nearest_P_Å": [2.498, 2.506, 2.513, 2.521, 2.529]}, "barrier_eV": [1.632, 1.604, 1.568, 1.526, 1.478]}, "uniaxial_stress_along_[1 1 0]_unless_another_is_named": {"strain_%": [-1.0, 0.0, 1.0], "stress_GPa": [-1.52, 0.0, 1.45], "volume_change_per_unit_strain": 0.56, "lowest_form": {"mean_distance_from_Ca_to_its_4_nearest_Ga_Å": [2.661, 2.666, 2.671]}, "saddle": {"direction": ["[1 1 0]", null, "[1 -1 0]"], "mean_distance_from_Ca_to_its_3_nearest_P_Å": [2.512, 2.513, 2.52]}, "barrier_eV": [1.529, 1.568, 1.493]}}, "run_times": ["r²SCAN relaxation and search for lower states of the perfect supercell, in the DFT code (256 atoms): 176 s on 32 vCPUs (AMD EPYC).", "r²SCAN relaxation and search for lower states, in the DFT code (257 atoms): 265 s on 32 vCPUs (AMD EPYC 9755).", "r²SCAN relaxations and searches for lower states under strain of the perfect supercell, in the DFT code, 4 runs (256 atoms): 316 to 649 s each on 32 vCPUs (AMD EPYC).", "r²SCAN relaxations and searches for lower states under strain, in the DFT code (257 atoms): 1,818 s on 32 vCPUs (AMD EPYC 9755).", "r²SCAN saddle search and search for lower states, in the DFT code (257 atoms): 1,204 s on 32 vCPUs (AMD EPYC 9755).", "r²SCAN saddle searches and searches for lower states under strain, in the DFT code (257 atoms): 1,828 s on 32 vCPUs (AMD EPYC 9755).", "HSE06 relaxation and search for lower states of the perfect supercell, in the DFT code (256 atoms): 56 s on one H200.", "HSE06 relaxation and search for lower states, in the DFT code (257 atoms): 58 s on one H100.", "HSE06 saddle search and search for lower states, in the DFT code (257 atoms): 64 s on one H100.", "PBEsol relaxation and search for lower states of the perfect supercell, in the DFT code (256 atoms): 196 s on 16 vCPUs (AMD EPYC).", "PBEsol relaxation and search for lower states, in the DFT code (257 atoms): 338 s on 16 vCPUs (AMD EPYC 9755).", "PBEsol saddle search and search for lower states, in the DFT code (257 atoms): 361 s on 16 vCPUs (Intel Xeon 6975P-C)."]}